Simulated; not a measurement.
{"formula": "CuSe2O5", "space_group": "C2/c", "property": "surface energy and band edges", "of": {"face": "(1 1 0)", "termination": "O, with Se at 0.17 Å and 2 O at 1.19 Å beneath it as cut"}, "method": {"name": "r²SCAN+rVV10 on a slab, with HSE06 for the band edges that are marked so", "program": "dft", "known_error": "Magnets with a gap are untested, and on ten faces of other crystals ionisation energies were on average 0.8 eV too low in r²SCAN and 0.4 eV off in HSE06, and up to 1.7 and 1.1 too low."}, "notes": ["The slab was started in the crystal's magnetic order, and no other was tried at the face.", "Layers, chains or molecules can stay where the learned potential left them, with forces under the limit, so the outer atoms' moves are unsure.", "The moments are sizes, for each element's outermost atoms, however deep those lie. Each is within a sphere whose radius is about 0.4 of its atom's shortest bond, so a change in that bond at the face changes the value by that alone.", "The cut isn't flat, but goes round some atoms.", "The cut breaks only long contacts, 8.3 Cu–O (2.69 Å) per nm², for the two new faces together.", "The slab's atoms weren't shaken in DFT, so any distortion that orders the orbitals at the face may have been missed. In our tests with a U on six faces whose ions have a choice of orbitals, shaking lowered two surface energies, by 12 and 23%.", "The slab is bare and stoichiometric. A learned potential (PET-OMat) chose its cut and starting positions, from which r²SCAN+rVV10 relaxed it, with its middle held. A reconstruction may have been missed.", "The remaining notes are on the crystal's structure and ground state.", "Without a U, the gap in r²SCAN+rVV10 of a compound with moments on an open d shell can be several times too narrow.", "r²SCAN+rVV10 can choose the wrong magnetic order, or give one to a crystal that really has none."], "values": {"surface_energy_J_per_m2": 0.35, "ionisation_energy_eV": 5.77, "electron_affinity_eV": 4.23, "ionisation_energy_hse06_eV": 6.8, "electron_affinity_hse06_eV": 3.13, "gap_at_face_eV": 1.54, "tensile_surface_stress_averaged_over_directions_N_per_m": 0.2, "outer_atoms_move_out_from_slab_middle_A": {"O": 0.02}, "moment_within_spheres_of_topmost_atoms_μB": {"Cu": 0.64}, "their_moment_within_spheres_in_the_crystal_μB": {"Cu": 0.64}}, "structure": {"cell": {"a": 12.251, "b": 4.916, "c": 7.763, "beta": 112.13}, "sites": [["Cu", "4a", 0, 0, 0], ["Se", "8f", 0.1417, 0.4395, 0.3323], ["O", "4e", 0, 0.6198, 0.25], ["O", "8f", 0.1261, 0.2307, 0.1549], ["O", "8f", 0.1268, 0.2298, 0.4937]], "relaxed_in": "r²SCAN+rVV10", "starting_structure": "a measured one from the Crystallography Open Database", "slab": {"atoms": 160, "thickness_A": 22.6, "surface_cell": {"a": 7.76, "b": 12.76, "gamma": 104.3}}}, "ground_state": {"method": "r²SCAN+rVV10", "program": "dft", "energy_above_hull_meV_per_atom": 0, "magnetic_order": "antiferromagnetic"}, "run_times": {"this_property": ["The learned potential PET-OMat, first guess at the structure, which DFT may not use (32 atoms): 10 s on 4 vCPUs (AMD EPYC).", "The learned potential PET-OMat, screening and relaxations of candidate slabs, 5 runs: from 7 s (at most 96 atoms) to 9.9 min (at most 96 atoms, 8 faces) on 16 vCPUs, summing to 24 min.", "r²SCAN+rVV10 relaxation in a fixed cell, 6 runs (spin-polarised, cell with vacuum): from 44 s (32 atoms, 12 k-points, 5 steps) to 4.4 min (192 atoms, 3 k-points, 4 steps) on 16 vCPUs (AMD EPYC), summing to 17 min.", "r²SCAN+rVV10 single point, 12 runs (spin-polarised): from 17 s (32 atoms, 45 k-points) to 5.1 min (192 atoms, 6 k-points, cell with vacuum) on 16 vCPUs (AMD EPYC), summing to 20 min.", "r²SCAN+rVV10 single point with band energies, 4 runs (spin-polarised): from 11 s (32 atoms, 18 k-points, bands at 1 k-point) to 8.5 min (160 atoms, 6 k-points, bands at 17 k-points, cell with vacuum) on 16 vCPUs (AMD EPYC), summing to 20 min.", "HSE06 single point with band energies (32 atoms, 18 k-points, bands at 4 k-points, spin-polarised): 2.1 min on 16 vCPUs (AMD EPYC).", "HSE06 single point (32 atoms, 6 k-points, spin-polarised, cell with vacuum): 21 min on 16 vCPUs (AMD EPYC).", "HSE06 single point (96 atoms, 2 k-points, spin-polarised, cell with vacuum): 67 min on 32 vCPUs (AMD EPYC).", "HSE06 single point, out of memory (128 atoms, 2 k-points, spin-polarised, cell with vacuum): 21 s on 16 vCPUs (AMD EPYC).", "Together these used 63 vCPU-hours.", "These runs were for 3 cuts of its faces together."]}}